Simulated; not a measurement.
{"formula": "Na3Ac2PuSe6", "space_group": "C2/m", "property": "magnetic ground state among collinear orders", "method": {"name": "r²SCAN+rVV10", "program": "our DFT code", "known_error": "On compounds of Ce, Yb and the actinides in our tests, it told rightly whether a magnet has a net moment or is an antiferromagnet in 29 of 41, and gave moments to 30 of 43 that have no magnetic order."}, "notes": ["The moments are spins alone, and a site's is that within a sphere whose radius is about 0.4 of its atom's shortest bond.", "The values with spin–orbit coupling rest on a further run, with no atom moved and the spins started along c. All the others leave it out. A small change in an actinide's spin doesn't show that the coupling matters little.", "A partly filled 5f shell has several states in r²SCAN, and a calculation can end in one that is up to 0.1 eV per atom above the lowest, with another gap and another ranking of the magnetic orders.", "The moments on plutonium are the spins alone, without the orbital moment, which opposes the spin and is usually as large or larger. The real moments on plutonium, and their order, may be quite different, or they may vanish. With five 5f electrons plutonium's real moment is about 1 μB at most, and with six it is zero, so a larger spin here doesn't mean a larger real moment.", "r²SCAN puts the filled 5f levels of plutonium too high and the empty ones too low, so the real gap may be much wider than r²SCAN's.", "With spin–orbit coupling a gap in r²SCAN+rVV10 is usually too narrow, so it needn't be nearer the real one than the gap without."], "caution": "Some of these results are doubtful; see the notes after them.", "values": {"magnetic_order": "ferromagnetic", "kind_of_order_is_decided_in_this_method": false, "net_moment_μB_per_formula_unit": 5.0, "magnetisation_T": 0.17, "site_moments_μB": {"Pu": 4.84}, "with_spin_orbit": {"sizes_of_spin_moments_μB": {"Pu": 4.67}, "net_spin_moment_μB_per_formula_unit": 4.86}, "without_it_on_the_same_k_points": {"sizes_of_spin_moments_μB": {"Pu": 4.84}, "net_spin_moment_μB_per_formula_unit": 5.0}, "list_of_orders": [{"order": "parallel spins", "energy_meV_per_magnetic_atom": 0}, {"order": "spins opposed in all of the Pu–Pu pairs at 7.32 Å and all at 7.62 Å", "energy_meV_per_magnetic_atom": 0.1}, {"order": "spins opposed in none of the Pu–Pu pairs at 7.32 Å and all at 7.62 Å", "energy_meV_per_magnetic_atom": 0.6}, {"order": "spins opposed in none of the Pu–Pu pairs at 7.32 Å and half at 7.62 Å", "energy_meV_per_magnetic_atom": 1.0}]}, "structure": {"cell": {"a": 7.641, "b": 13.195, "c": 7.317, "beta": 110.32}, "sites": [["Na", "2a", 0, 0, 0], ["Na", "4g", 0, 0.3345, 0], ["Ac", "4h", 0, 0.1668, 0.5], ["Pu", "2d", 0, 0.5, 0.5], ["Se", "4i", 0.261, 0, 0.7425], ["Se", "8j", 0.2418, 0.3403, 0.7458]], "relaxed_in": "r²SCAN+rVV10", "starting_structure": "a calculated one from the Alexandria database"}, "ground_state": {"method": "r²SCAN+rVV10", "program": "our DFT code", "energy_above_hull_meV_per_atom": 7}, "repeats": [{"of": "relaxation and ground state", "report": ["VASP relaxed Na₃Ac₂PuSe₆ again in r²SCAN+rVV10, from our DFT code's structure but with its own starting spins, with VASP's own PAW files and energies of the elements. Our DFT code's values are in brackets.", "It has space group C2/m, with a = 7.635 Å (7.641 Å), b = 13.184 Å (13.195 Å), c = 7.311 Å (7.317 Å), β = 110.33° (110.32°), and no atom shifted by more than 0.005 Å within the cell.", "Formation energy: −1.916 eV per atom (−1.914).", "Volume: 28.76 Å³ per atom (28.83).", "Gap: 0.96 eV (0.98).", "Net moment: 5.00 μB per formula unit (5.00).", "Largest site moment: 4.82 μB (4.84).", "Magnetism: undecided, since the lowest states are too close to rank with confidence. One has opposed spins and no net moment, and the results here are for another, which is ferromagnetic, with a net moment of 5.00 μB per formula unit (μ₀M = 0.169 T). The moments within atomic spheres, whose radii are about 0.4 of each atom's shortest bond and so grow with it, are Pu 4.82 μB.", "This is the lowest state found from six collinear starts. On the structure relaxed from parallel spins, rougher runs with fewer k-points give the states these energies in meV per Pu, by the share of Pu–Pu pairs that are opposed: all at 7.31 Å and none at 7.62 Å, −0.1; parallel, 0; none at 7.31 Å and all at 7.62 Å, +0.3; all at 7.31 Å and half at 7.62 Å, +0.3. With the full k-points, and relaxed only where that promised a gain, the best other state lies 0.2 meV per Pu higher. In the rougher runs, an opposed order at +3.0 meV per Pu has a gap in r²SCAN+rVV10 that is 0.08 eV wider than parallel spins'. The list leaves out further states, from +0.4 up."], "run_times": {"this_calculation": ["VASP, r²SCAN+rVV10 single point, 15 runs (spin-polarised): from 5.4 min (12 atoms, 30 k-points, light settings) to 29 min (24 atoms, 32 k-points) on 16 vCPUs, summing to 3.2 h.", "The learned potential PET-OMat, finite-difference Hessian to precondition DFT's relaxation, 2 runs: 10 s (12 atoms) and 15 s (24 atoms) on 4 vCPUs (AMD EPYC).", "VASP, r²SCAN+rVV10 relaxation (12 atoms, 30 k-points, spin-polarised, 3 steps): 25 min on 16 vCPUs (AMD EPYC).", "VASP, r²SCAN+rVV10 relaxation (24 atoms, 8 k-points, spin-polarised, 3 steps): 22 min on 32 vCPUs (AMD EPYC).", "VASP, r²SCAN+rVV10 single point with band energies (12 atoms, 4×4×4 k-mesh, bands at 179 k-points, spin-polarised): 28 min on 16 vCPUs (AMD EPYC).", "Together these used 78 vCPU-hours."]}}], "notes_on_the_results": {"notes": ["By their coarse meshes of k-points, the list's energies can be several meV off.", "The magnetic order is undecided, since the lowest states are too close to rank with confidence. One of them has opposed spins and no net moment, and the values are for another.", "No state is clearly lower than this one, of those found from six collinear starts. The list's distances and energies, per Pu, are from rougher runs with fewer k-points, on the structure relaxed from parallel spins. With the full k-points, and relaxed only where that promised a gain, the best other state (spins opposed in none of the pairs at 7.32 Å and half at 7.62 Å) lies 0.1 meV per Pu lower. That is so slight that parallel spins are shown by convention. In the rougher runs, an opposed order at +3.7 meV per Pu has a gap in r²SCAN+rVV10 that is 0.06 eV wider than parallel spins'. The list leaves out further states, from +1.1 up."]}}